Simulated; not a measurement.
{"formula": "PrSbO4", "space_group": "P2_1/c", "property": "Mössbauer parameters", "of": {"nucleus": "121Sb"}, "method": {"name": "r²SCAN", "program": "our DFT code", "known_error": "In our tests its isomer shifts missed 16 measured ones by 0.5 mm/s on average, and its quadrupole couplings missed 83 measured ones of various elements, three of them Sb's, by 10% in the median."}, "notes": ["The parameters are for atoms at rest. Velocities are for the γ ray of 37.13 keV. The coupling is eQVzz, for the ground level's tabulated quadrupole moment Q of −543 mb (Stone, IAEA, INDC(NDS)-0833, 2021).", "The isomer shift is against InSb, from the density at the nucleus by a straight line that is fitted to the measured shifts of 16 sites. In our tests that line put InSb itself at +0.47 mm/s, and not at zero. How well it ranks similar crystals hasn't been tested. Any hyperfine field from the 4f moments of Pr is left out.", "Spin–orbit coupling is left out, which can move the gradients at and beside Sb. In our tests it moved some heavy elements' by next to nothing, and Bi's in Bi₂Se₃ by over half.", "Where the asymmetry is near 1, the signs and Vzz's axis say little.", "The remaining notes are on the crystal's structure and ground state.", "Pr is calculated as trivalent, with its 4f electrons held in the core, so their moment and levels are left out. Its PAW file is pslibrary's, regenerated with an added f projector that was set by agreement with VASP.", "Pr's filled 4f level can really lie above the anions' bands, and narrow the gap greatly.", "The gap in r²SCAN is usually too narrow, unless a real 4f level lies inside it.", "The ground state's values with spin–orbit coupling are our DFT code's without it, plus the changes that VASP finds in r²SCAN, since our DFT code can't add it with our PAW files that hold 4f electrons in the core."], "structure": {"cell": {"a": 5.361, "b": 5.067, "c": 13.429, "beta": 108.49}, "sites": [["Pr", "4e", 0.152, 0.1868, 0.1629], ["Sb", "4e", 0.4158, 0.2479, 0.4296], ["O", "4e", 0.0804, 0.1246, 0.3338], ["O", "4e", 0.2544, 0.5633, 0.476], ["O", "4e", 0.3655, 0.0728, 0.558], ["O", "4e", 0.4838, 0.0995, 0.8097]], "relaxed_in": "r²SCAN", "starting_structure": "a calculated one from the Materials Project"}, "values": {"sites": {"Sb": {"isomer_shift_mm_per_s": 7.97, "quadrupole_coupling_mm_per_s": 2.04, "Vzz_1e21_V_per_m2": -4.65, "asymmetry": 0.83, "Vzz_axis": "towards a neighbouring O"}}}, "ground_state": {"method": "r²SCAN", "program": "our DFT code", "energy_above_hull_meV_per_atom": 8, "magnetic_order_without_4f_moments": "none"}, "notes_on_the_results": {"notes": ["By Löwdin's projections, Sb's valence shell holds 0.99 s and 1.79 p electrons, of which the p orbital along the axis of Vzz holds 0.59 electrons, and the two across it 0.60 each on average. These counts move charge from anions to cations, so they compare only between sites with like neighbours, and to about 0.03 electron. In our tests an imbalance of under 0.2 electron followed the gradient poorly. In a few test crystals an s electron was worth about −19 mm/s of shift, and a p electron +1.", "The remaining notes are on the crystal's structure and ground state.", "The crystal lies 8 meV per atom above another structure of this formula, one from the Materials Project in space group P2_1/c too but with its atoms arranged differently."]}, "run_times": {"this_property": ["Our DFT code, r²SCAN single point with electric field gradients (24 atoms, 120 k-points): 12 s on 16 vCPUs (AMD EPYC).", "Our DFT code, r²SCAN single point (24 atoms, 120 k-points): 17 s on 16 vCPUs (AMD EPYC).", "Together these used 7.7 vCPU-minutes."]}}